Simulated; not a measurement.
{"formula": "Bi2Mo3O12", "space_group": "P2_1/c", "property": "relaxed structure and ground state", "method": {"name": "vdW-DF-cx", "program": "VASP 6.6.1", "in_general": "The crystal is relaxed with density functional theory in VASP, a plane-wave PAW code, using vdW-DF-cx, a nonlocal van der Waals functional, with spin. DFT starts from a learned potential's guess (PET-MAD or PET-OMat) where that lies near the starting structure, and from the starting structure too where the guess goes far. A few collinear magnetic orders are tried wherever a moment survives, and the relaxation keeps the starting symmetry unless such an order lowers it. All this is at 0 K, for perfectly ordered crystals, without zero-point energy, spin–orbit coupling or a Hubbard U. VASP gives the energies, forces and stresses, and our own optimiser moves the atoms and the cell, with the stress corrected for the finite cutoff.", "caveats": ["Spin–orbit coupling, which is left out, may narrow this gap. In our tests on 266 insulators with bismuth, pooled over methods from PBE and r²SCAN to hybrids and G₀W₀, it took 0.45 eV off the gap in the median, and up to 1.7."]}, "values": {"volume_Å3_per_atom": 13.86, "density_g_per_cm3": 6.33, "formation_energy_eV_per_atom": -1.846, "band_gap_eV": 2.41, "least_direct_gap_eV": 2.45, "magnetic_order": "none"}, "structure": {"cell": {"a": 7.711, "b": 11.37, "c": 11.853, "beta": 114.92}, "sites": [["Bi", "4e", 0.0926, 0.1287, 0.4239], ["Bi", "4e", 0.2632, 0.6318, 0.762], ["Mo", "4e", 0.045, 0.6137, 0.4189], ["Mo", "4e", 0.2584, 0.132, 0.7971], ["Mo", "4e", 0.424, 0.6517, 0.1075], ["O", "4e", 0.0436, 0.2082, 0.7984], ["O", "4e", 0.0613, 0.0512, 0.2402], ["O", "4e", 0.1296, 0.211, 0.0793], ["O", "4e", 0.1379, 0.5477, 0.5775], ["O", "4e", 0.1503, 0.057, 0.6531], ["O", "4e", 0.2213, 0.6954, 0.1488], ["O", "4e", 0.2342, 0.707, 0.4329], ["O", "4e", 0.2971, 0.558, 0.9776], ["O", "4e", 0.306, 0.0266, 0.9089], ["O", "4e", 0.377, 0.2103, 0.4299], ["O", "4e", 0.4543, 0.0506, 0.2778], ["O", "4e", 0.4851, 0.1859, 0.7924]], "relaxed_in": "vdW-DF-cx", "starting_structure": "a calculated one from the Materials Project", "before_relaxation": {"space_group": "P2_1/c", "cell": {"a": 7.695, "b": 11.408, "c": 11.848, "beta": 114.31}, "sites": [["Bi", "4e", 0.093, 0.1293, 0.4224], ["Bi", "4e", 0.2611, 0.6328, 0.7582], ["Mo", "4e", 0.0477, 0.6154, 0.4189], ["Mo", "4e", 0.2594, 0.1318, 0.7952], ["Mo", "4e", 0.4239, 0.6484, 0.1069], ["O", "4e", 0.0471, 0.2075, 0.8012], ["O", "4e", 0.059, 0.0517, 0.2384], ["O", "4e", 0.1244, 0.2119, 0.0769], ["O", "4e", 0.1421, 0.5485, 0.5752], ["O", "4e", 0.1526, 0.0575, 0.6535], ["O", "4e", 0.22, 0.6961, 0.1464], ["O", "4e", 0.2328, 0.7074, 0.4279], ["O", "4e", 0.297, 0.5578, 0.9777], ["O", "4e", 0.3105, 0.0272, 0.9056], ["O", "4e", 0.3785, 0.2068, 0.4307], ["O", "4e", 0.4579, 0.0479, 0.2802], ["O", "4e", 0.4831, 0.1889, 0.7897]]}}, "notes_on_the_results": {"notes": ["Relaxed Bi₂Mo₃O₁₂: space group P2_1/c, 68 atoms in the primitive cell, 13.86 Å³ per atom, 6.33 g/cm³", "Neighbours: Bi1 and Bi2 have 8 O at 2.20 to 2.81 Å. Mo1 and Mo2 have 5 O (4 at 1.71 to 1.88 and 1 at 2.31 to 2.33 Å) [more O from 2.61 Å]. Mo3 has 6 O (4 at 1.73 to 1.89, 1 at 2.15 and 1 at 2.54 Å) [MoO₆ octahedron, uneven bonds, angles 74 to 102°]. O1, O6 and O8 have 1 Mo at 1.79 to 1.89 Å and 2 Bi at 2.31 to 2.60 Å. O2 has 1 Mo at 1.85 Å and 2 Bi at 2.27 and 2.55 Å. O3 and O11 have 1 Mo at 1.73 to 1.75 Å and 1 Bi at 2.51 to 2.52 Å (Mo–O–Bi 128 to 136°). O4, O10 and O12 have 2 Mo (1 at 1.86 to 1.89 and 1 at 2.15 to 2.33 Å) and 1 Bi at 2.20 to 2.37 Å. O5 has 1 Mo at 1.77 Å and 2 Bi at 2.69 and 2.71 Å. O7 has 2 Mo at 1.75 and 2.54 Å (129° apart) and 1 Bi at 2.81 Å. O9 has 1 Mo at 1.71 Å. The shortest Mo–Mo distance is 3.32 Å, Bi–Mo 3.59 Å and Bi–Bi 3.83 Å.", "DFT ends in this structure from the starting structure. From a learned potential's guess it ends with 60 of the 68 atoms over 0.15 Å from their places here, by up to 0.53 Å for O, in a cell that is strained by up to 5%. That is 89 meV higher for all 68 atoms together, though on another k-mesh.", "Formation energy: −1.846 eV per atom, from rhombohedral Bi (space group R-3m), bcc Mo (space group Im-3m) and O₂ molecules.", "Magnetism: no moments survive from a start with parallel spins.", "Band gap (vdW-DF-cx): 2.41 eV, indirect, from a point near k = (0.17, 0, 0.33) to Γ. At their nearest, the two edges' k-points lie 0.29 Å⁻¹ apart. The least direct gap is 2.45 eV, at a point near k = (0.09, 0, 0.28). Spin–orbit coupling, which is left out, may narrow this gap. In our tests on 266 insulators with bismuth, pooled over methods from PBE and r²SCAN to hybrids and G₀W₀, it took 0.45 eV off the gap in the median, and up to 1.7. Here k is in the reciprocal axes of the conventional cell."]}, "run_times": {"this_calculation": ["The learned potential PET-MAD, first guess at the structure, which DFT may not use (68 atoms): 33 s on 4 vCPUs (AMD EPYC).", "VASP, vdW-DF-cx single point, 4 runs (68 atoms): from 11 min (6 k-points, spin-polarised, light settings) to 33 min (24 k-points) on 32 vCPUs, summing to 85 min.", "The learned potential PET-OMat, finite-difference Hessian to precondition DFT's relaxation, 3 runs (68 atoms): 24 to 30 s each on 4 vCPUs (AMD EPYC), summing to 82 s.", "VASP, vdW-DF-cx relaxation, 3 runs (68 atoms): from 26 min (6 k-points, 3 steps) to 29 min (4 k-points, 5 steps) on 32 vCPUs, summing to 83 min.", "VASP, vdW-DF-cx single point with band energies (68 atoms, 12 k-points, bands at 113 k-points): 2.2 h on 32 vCPUs (AMD EPYC).", "Together these used 159 vCPU-hours."]}}